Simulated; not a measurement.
{"formula": "Zn2CoO4", "space_group": "P4_122", "property": "effective masses", "method": {"name": "r²SCAN+U without spin–orbit coupling or phonons, as the bare bands' conductivity masses, averaged over each edge's carriers at 300 K", "program": "The DFT code and BoltzTraP2 26.3.1"}, "notes": ["A carrier's mass is the harmonic mean over directions.", "The distance to the next band is the least at one k-point, among the states within 0.1 eV of the edge.", "The moments are held in their order, which a real crystal may have lost at 300 K. Another order, even of nearly the same energy, can halve or double a heavy mass.", "Values are capped at 50 mₑ. A heavier mass is only rough, and the interpolation's noise can make it far too light.", "These masses can depend strongly on the U, and with the same U two codes differed by a quarter in one of our tests. Real carriers in such a crystal may hop as small polarons, which are left out.", "The remaining notes are on the crystal's structure and ground state.", "In our tests on oxides, the gap in r²SCAN with a U missed measured ones by 0.5 eV on average, and was about as often too wide as too narrow.", "r²SCAN+U can choose the wrong magnetic order, or give one to a crystal that really has none."], "caution": "Some of these results are doubtful; see the notes after them.", "structure": {"cell": {"a": 5.862, "c": 8.211}, "sites": [["Zn", "4a", 0, 0.25, 0], ["Zn", "4c", 0.2505, 0.2505, 0.375], ["Co", "4b", 0.5, 0.2574, 0], ["O", "8d", 0.033, 0.2735, 0.7498], ["O", "8d", 0.2718, 0.4824, 0.9813]], "relaxed_in": "r²SCAN+U (U = 2.3 eV on Co)", "starting_structure": "a calculated one from the Alexandria database"}, "values": {"electron_mass_mₑ": 8.1, "electron_masses_by_direction_mₑ": {"in the ab plane": 5.8, "along c": 47}, "electron_density_of_states_mass_mₑ": 8.9, "effective_density_of_conduction_states_at_300_K_per_cm3": 6.6e+20, "conduction_bottom_at": "Γ", "distance_to_the_next_conduction_band_of_its_spin_eV": 0.0, "hole_mass_mₑ": 1.9, "hole_masses_by_direction_mₑ": {"in the ab plane": 1.3, "along c": "over 50"}, "hole_density_of_states_mass_mₑ": 4.6, "effective_density_of_valence_states_at_300_K_per_cm3": 2.5e+20, "valence_top_at": "Γ", "distance_to_the_next_valence_band_of_its_spin_eV": 0.0}, "ground_state": {"method": "r²SCAN+U", "program": "dft", "energy_above_hull_meV_per_atom": 79, "magnetic_order": "antiferromagnetic"}, "notes_on_the_results": {"notes": ["Holes, whose edge lies at Γ: 1.26 mₑ in the ab plane and 110 along c, with a harmonic mean of 1.88. Their density-of-states mass, with all bands and valleys, is 4.58 mₑ. At the edge's own wavevector, the next band of its spin lies 0.02 eV lower. Among the states within 0.1 eV of the edge, that vertical distance falls to zero.", "The gap of these bands, 1.09 eV, is well under HSE06's, 2.31, but HSE06 can overstate the gaps of such compounds, so either may be the nearer."], "on_the_method": {"known_error": "We have no test on magnets or on bands as narrow as its electrons', whose masses depend strongly on the functional and the U, and whose real carriers often hop as small polarons."}}, "run_times": {"this_property": ["r²SCAN+U single point with band energies, 8 runs (28 atoms, 150 k-points, spin-polarised): from 39 s (bands at 1 k-point) to 2.7 min (bands at 287 k-points) on 16 vCPUs (AMD EPYC), summing to 13 min.", "BoltzTraP2, band interpolation and Boltzmann transport (28 atoms, 24 bands, 456 irreducible k-points): 7 s on 4 vCPUs (AMD EPYC).", "Together these used 3.5 vCPU-hours."]}}